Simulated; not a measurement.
{"material": "amorphous Ta₅₄Al₂₉Ti₁₇ oxide", "nominal_atomic_percent": {"Al": 9.28, "O": 68.0, "Ta": 17.28, "Ti": 5.44}, "how_its_cells_were_made": "The learned potential PET-MAD-S 1.6 cooled 6 melts of about 99 atoms (starting temperature 4000 to 4500 K) at 88 to 99 K/ps, with its pressure corrected to DFT's, to 45% of their starting temperature, and then to 300 K in a few ps. VASP, in r²SCAN+rVV10 without spin, then relaxed each glass's atoms and volume at 0 K. Springs kept the hot anions from pairing. So fast a quench leaves more disorder than a real glass has, and the composition may really crystallise or unmix.", "cell": "Number 1 of 6. One cell's values scatter about the glass's.", "atoms_in_the_cell": {"Al": 9, "O": 66, "Ta": 17, "Ti": 5}, "structure": {"method": "A learned potential's quench, last relaxed in r²SCAN+rVV10 by our DFT code.", "cubic_cell_side_angstrom": 10.949, "positions_angstrom": {"Al": [[7.75, 5.43, 10.35], [9.28, 0.91, 3.66], [9.4, 7.28, 3.38], [10.46, 9.58, 4.07], [1.85, 10.39, 10.62], [8.56, 8.26, 6.36], [10.26, 10.56, 10.17], [5.93, 5.76, 1.61], [2.05, 1.55, 3.36]], "O": [[6.22, 10.03, 2.24], [5.74, 9.98, 6.11], [1.04, 6.94, 6.74], [2.32, 2.41, 1.8], [0.65, 9.49, 9.71], [9.28, 5.96, 0.09], [8.33, 1.57, 6.66], [9.25, 10.28, 2.81], [7.37, 4.82, 2.05], [2.53, 2.8, 8.42], [4.33, 0.84, 1.09], [10.78, 8.15, 2.76], [8.27, 9.97, 6.65], [9.06, 4.92, 6.57], [7.58, 5.82, 8.66], [10.54, 4.61, 9.04], [9.06, 2.67, 3.47], [6.91, 4.37, 4.88], [2.01, 4.84, 10.47], [3.31, 0.28, 3.45], [2.76, 8.66, 8.14], [9.42, 8.3, 4.82], [7.47, 3.69, 10.38], [9.32, 9.73, 0.34], [1.07, 6.95, 0.86], [3.91, 8.16, 5.49], [1.32, 9.41, 4.12], [4.35, 3.14, 3.43], [5.25, 1.53, 8.36], [9.48, 0.35, 8.87], [6.74, 0.77, 10.66], [4.43, 2.66, 10.41], [9.53, 5.61, 3.76], [3.04, 0.26, 9.72], [5.25, 9.9, 8.84], [6.3, 6.34, 10.93], [2.15, 9.62, 1.21], [8.11, 7.72, 2.3], [4.5, 4.72, 1.19], [4.43, 4.96, 9.1], [4.42, 5.46, 5.05], [0.59, 0.75, 10.88], [0.28, 1.64, 7.18], [7.03, 8.75, 10.83], [0.29, 1.31, 2.85], [2.45, 6.6, 3.21], [3.66, 8.75, 3.04], [3.18, 10.44, 6.33], [9.27, 1.8, 0.92], [5.31, 7.6, 8.18], [0.75, 4.41, 6.51], [4.65, 9.6, 0.18], [10.2, 0.17, 4.99], [6.21, 2.51, 1.73], [3.63, 3.32, 6.43], [9.6, 7.42, 7.51], [0.08, 9.73, 7.05], [1.84, 2.22, 4.91], [5.85, 4.09, 7.12], [5.43, 6.79, 2.88], [3.85, 7.27, 10.72], [0.46, 6.86, 9.18], [7.57, 0.58, 4.19], [0.04, 3.99, 0.95], [5.66, 1.87, 5.54], [7.22, 7.09, 6.11]], "Ta": [[7.29, 5.42, 6.93], [7.93, 9.36, 1.51], [0.93, 8.37, 8.0], [4.32, 2.74, 1.48], [10.62, 5.74, 7.51], [4.44, 9.08, 7.17], [5.0, 3.63, 5.13], [1.66, 8.05, 2.25], [4.37, 3.23, 8.34], [5.45, 8.13, 10.04], [8.25, 4.3, 3.57], [0.15, 2.15, 1.17], [1.62, 2.82, 6.67], [6.94, 0.53, 5.86], [9.81, 0.36, 7.04], [0.14, 5.59, 10.69], [4.86, 0.54, 10.01]], "Ti": [[3.61, 5.47, 10.6], [4.08, 6.91, 4.02], [7.48, 2.24, 0.43], [3.0, 9.82, 4.67], [4.44, 10.11, 1.95]]}}, "density": {"method": "The volume that VASP's r²SCAN+rVV10 gave after the learned potential's quench.", "known_error": "It was 4% from the measured density (root mean square) in 45 oxide glasses and dense films.", "g_per_cm3": 5.84}, "thermal_conductivity": {"method": "Calculated by the harmonic theory of Allen and Feldman, in r²SCAN+rVV10 without spin, by our plane-wave PAW DFT code. That relaxed the cell's atoms again at its volume, to 0.003 eV/Å, and found its force constants by perturbation theory, at 500 eV and Γ. They were interpolated to 4×4×4 wavevectors, with the long-ranged forces of the Born charges. A mode's diffusivity sums its couplings to the others by the heat flux, and we gave that sum's delta function a Gaussian's standard deviation of 1.2 meV, which is four spacings of the lower half of the modes. The modes have Bose–Einstein statistics, and the structure is frozen at every temperature. Anharmonicity, the long free paths of sound waves, any electrons' heat and a film's interfaces are left out.", "known_error": "It usually reads low, and it failed its check on films. For about 55 bulk oxide glasses at room temperature, it gave a median 0.8 of the measured value, and 0.65 to 1.1 for eight in ten. About a quarter of those were measured as diffusivities, which we multiplied by our own heat capacities. For 19 oxide and nitride films the median was 0.8 too, but that range was 0.5 to 1.6, and it predicted the changes between one laboratory's films no better than assuming none. In–Zn and In–Ga–Zn oxides read 0.45 to 0.75, and no oxide of Hf or Zr could be checked. Other temperatures are nearly unchecked, and the cold values can be much lower still, as Si₃N₄'s was at 100 K.", "at_300_k_w_per_m_k": 0.747, "along_x_y_and_z_at_300_k_w_per_m_k": [0.741, 0.764, 0.735], "by_temperature_w_per_m_k": {"100 K": 0.377, "150 K": 0.516, "200 K": 0.616, "250 K": 0.691, "300 K": 0.747, "400 K": 0.822, "500 K": 0.867, "600 K": 0.895}}, "dielectric_response": {"method": "Perturbation theory in r²SCAN+rVV10 by our DFT code, on a shifted 2×2×2 mesh, with the ions' part from the harmonic modes at Γ. One soft mode can dominate that part in a cell.", "known_error": "These weren't themselves checked against measurements. In 356 oxide cells both constants were a median 2% above those of a method in VASP, whose static constant erred by about 25% against measured oxides. That one was 1.6 to 1.8 times too high for five of nine films with much La or Zr, and only 0.4 to 0.6 of the four highest measured constants, those of Nb₂O₅, SrTa₂O₆, LaLuO₃ and a bismuth borate.", "electronic_dielectric_constant": 3.84, "static_dielectric_constant": 18.2, "mean_born_charges_e": {"Al": 3.2, "O": -2.31, "Ta": 5.97, "Ti": 4.38}}, "run_times": ["r²SCAN+rVV10 relaxation, perturbation theory with a field and Allen–Feldman sums in our DFT code (97 atoms): 524 s on 16 vCPUs (AMD EPYC)."]}